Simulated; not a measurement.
{"formula": "Ti4ZnAl3", "space_group": "P4/mmm", "property": "Bader charges", "method": {"name": "r²SCAN, with Bader's analysis of the density", "program": "our DFT code", "known_error": "In our tests on over 100 crystals, our DFT code's and VASP's mean charges of an element differed by 0.01 e in the median, and by about 0.3 e at most, in perchlorates, where our DFT code's match a calculation with all the electrons."}, "notes": ["Sites are numbered by element in the order of the structure's list, and are given only where an element's atoms differ by 0.05 e or more.", "A Bader charge is not an oxidation state: in a salt it's usually smaller, and in an alloy it also counts how the atoms share the space.", "Our own script averages the atoms' charges, and gives any maximum of the density on a bond between two like atoms of a non-metal or metalloid to those atoms.", "Electrons between the atoms, as in an electride, count as an atom's unless the density has a maximum there.", "The remaining notes are on the crystal's structure and ground state.", "r²SCAN can give a metal moments that are too large, or that the real one lacks, and can choose the wrong order."], "caution": "The crystal's structure or ground state is in some doubt; see the notes after the results.", "structure": {"cell": {"a": 2.808, "c": 16.169}, "sites": [["Ti", "2g", 0, 0, 0.1209], ["Ti", "2g", 0, 0, 0.3743], ["Zn", "1c", 0.5, 0.5, 0], ["Al", "1d", 0.5, 0.5, 0.5], ["Al", "2h", 0.5, 0.5, 0.2482]], "relaxed_in": "r²SCAN", "starting_structure": "a calculated one from the Alexandria database"}, "values": {"mean_charges_e": {"Ti": 0.84, "Zn": -1.01, "Al": -0.78}, "charges_of_unlike_sites_e": {"Ti1": 0.92, "Ti2": 0.76}, "mean_basin_volumes_Å3": {"Ti": 12.8, "Zn": 18.6, "Al": 19.3}}, "ground_state": {"method": "r²SCAN", "program": "our DFT code", "energy_above_hull_meV_per_atom": 0, "magnetic_order": "antiferromagnetic", "kind_of_order_is_decided_in_this_method": false}, "notes_on_the_results": {"notes": ["The remaining notes are on the crystal's structure and ground state.", "The magnetic order is undecided, since the lowest states are too close to rank with confidence."]}, "run_times": {"this_property": ["Our DFT code, r²SCAN single point with Bader charges, 2 runs (16 atoms, 512 k-points, spin-polarised): 30 to 46 s each on 16 vCPUs (AMD EPYC)."]}}